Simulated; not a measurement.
{"formula": "YPtGe", "space_group": "Pnma", "property": "electric field gradients and quadrupole couplings", "method": {"name": "r²SCAN", "program": "dft", "known_error": "These runs use's own PAW data, which differ from the ground state's."}, "notes": ["The gradients are for atoms at rest. Vzz is the tensor's principal value of largest size. A coupling is the size of eQVzz/h, for the isotope's tabulated quadrupole moment Q (Stone, IAEA, INDC(NDS)-0833, 2021).", "Spin–orbit coupling is left out, which can move the gradients at and beside Pt. In our tests it moved some heavy elements' by next to nothing, and Bi's in Bi₂Se₃ by over half.", "We haven't compared a gradient at Pt with measurement, so the known error doesn't cover it."], "caution": "Some of these results are doubtful; see the notes after them.", "structure": {"cell": {"a": 7.041, "b": 4.354, "c": 7.584}, "sites": [["Y", "4c", 0.0029, 0.25, 0.2045], ["Pt", "4c", 0.2961, 0.25, 0.9164], ["Ge", "4c", 0.1898, 0.25, 0.5889]], "relaxed_in": "r²SCAN", "starting_structure": "a calculated one from the Materials Project"}, "values": {"sites": {"Y": {"Vzz_1e21_V_per_m2": 0.78, "asymmetry": 0.12}, "Pt": {"Vzz_1e21_V_per_m2": 15.2, "asymmetry": 0.29, "Vzz_axis": "towards a neighbouring Ge"}, "Ge": {"Vzz_1e21_V_per_m2": 7.07, "asymmetry": 0.16, "isotope": "73Ge", "quadrupole_coupling_size_MHz": 33.5, "highest_NQR_line_MHz": 5.57}}}, "ground_state": {"method": "r²SCAN", "program": "dft", "energy_above_hull_meV_per_atom": 0, "magnetic_order": "none"}, "notes_on_the_results": {"notes": ["By Löwdin's projections in the DFT code, Pt's d orbitals hold 8.96 electrons, and dxy + dx²−y² − (dxz + dyz)/2 − dz² is −0.04, with z along the axis of Vzz. These counts move charge from anions to cations, so they compare only between sites with like neighbours, and to about 0.03 electron. A positive imbalance makes Vzz more positive, but uneven p orbitals, which aren't counted, often outweigh it.", "The gradient at Pt is what is left of large parts that cancel.", "At Y and Ge, a coarser mesh of k-points may change the gradient by up to a quarter, or by 0.04 × 10²¹ V/m² where it is small."]}, "run_times": {"this_property": ["r²SCAN single point with electric field gradients (12 atoms, 792 k-points): 57 s on 4 vCPUs (Intel Xeon).", "r²SCAN single point with electric field gradients on a coarser k-mesh as a check (12 atoms, 400 k-points): 39 s on 4 vCPUs (Intel Xeon).", "r²SCAN single point (12 atoms, 400 k-points): 11 s on 16 vCPUs (AMD EPYC).", "Together these used 9.3 vCPU-minutes."]}}